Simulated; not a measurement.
{"formula": "Zr6PdN", "space_group": "P-1", "property": "plasma frequency and Fermi velocity", "method": {"name": "r²SCAN", "program": "The DFT code and BoltzTraP2 26.3.1", "known_error": "In our tests on 28 metals, its plasma frequencies missed the measured ones by 13% in the median and were mostly too high, most of all in the magnets Fe and FeSn, at 1.7 and 2.6 times the measured."}, "notes": ["BoltzTraP2 interpolated the bands from 5734 irreducible k-points. The sums over the Fermi surface are at 300 K, without spin–orbit coupling. The plasma frequency is Drude's, unscreened. All electrons are taken to have one mean free path λ, which isn't calculated. Correlations that make electrons heavier are left out."], "structure": {"cell": {"a": 5.132, "b": 5.733, "c": 5.888, "alpha": 98.08, "beta": 112.83, "gamma": 90.86}, "sites": [["Zr", "2i", 0.1091, 0.6316, 0.2464], ["Zr", "2i", 0.2666, 0.1785, 0.5222], ["Zr", "2i", 0.4362, 0.7067, 0.8396], ["Pd", "1a", 0, 0, 0], ["N", "1h", 0.5, 0.5, 0.5]], "relaxed_in": "r²SCAN", "starting_structure": "a calculated one from the Alexandria database"}, "values": {"plasma_frequency_eV": 2.62, "rms_fermi_velocity_1e5_m_per_s": 2.42, "resistivity_times_mean_free_path_1e-16_ohm_m2": 18.8, "lowest_plasma_frequency_eV": 2.2, "highest_plasma_frequency_eV": 2.98, "resistivity_times_mean_free_path_along_best_axis_1e-16_ohm_m2": 15.4, "resistivity_times_mean_free_path_along_worst_axis_1e-16_ohm_m2": 25.0}, "ground_state": {"method": "r²SCAN", "program": "dft", "energy_above_hull_meV_per_atom": 102, "magnetic_order": "none"}, "notes_on_the_results": {"notes": ["The plasma frequency is 2.98 eV at 18° from the normal to the bc plane, 2.62 at 15° from [011] and 2.20 at 17° from [1−11], with a root mean square of 2.62. On their own k-mesh, these sums have 0.89 states per eV and atom at the Fermi level.", "The resistivity times λ is 15.4 × 10⁻¹⁶ Ω m² at 18° from the normal to the bc plane, 18.3 at 15° from [1−1−1] and 25.0 at 16° from [01−1], with a harmonic mean of 18.8."]}, "run_times": {"this_property": ["r²SCAN single point with band energies, 9 runs (8 atoms, 336 k-points): from 15 s (bands at 727 k-points) to 66 s (bands at 1,911 k-points) on 16 vCPUs, summing to 5.4 min.", "BoltzTraP2, band interpolation and Boltzmann transport, 3 runs (8 atoms, 6 bands): from 4 s (253 irreducible k-points) to 22 s (1,891 irreducible k-points) on 4 vCPUs (AMD EPYC), summing to 31 s.", "BoltzTraP2, band interpolation and Boltzmann transport (8 atoms, 6 bands, 5,734 irreducible k-points): 80 s on 32 vCPUs (AMD EPYC).", "Together these used 2.2 vCPU-hours."]}}